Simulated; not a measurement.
{"formula": "Sr(VO)2(AsO4)2", "space_group": "P2_12_12_1", "property": "electric field gradients and quadrupole couplings", "method": {"name": "r²SCAN+U (U = 1 eV on V)", "program": "dft", "known_error": "In our tests on 74 crystals, none a known magnet or with a U, 83 quadrupole couplings lay typically 10% from the measured ones, but small ones can be far off, and in four salts with nearly degenerate d orbitals Fe's Mössbauer splittings were mostly 1.6 to 3 times too large."}, "notes": ["The gradients are for atoms at rest. Vzz is the tensor's principal value of largest size. A coupling is the size of eQVzz/h, for the isotope's tabulated quadrupole moment Q (Stone, IAEA, INDC(NDS)-0833, 2021). A site's number counts its element's sites in the structure's order.", "The gradients are those of the magnetic state, whose order, uneven filling of the orbitals or slight distortion can give a site a gradient or an asymmetry that the structure's symmetry forbids. Where it makes a site's atoms differ, the largest is given. An NQR line leaves out the hyperfine field of that order, which would split it.", "The remaining notes are on the crystal's structure and ground state.", "r²SCAN+U can choose the wrong magnetic order, or give one to a crystal that really has none.", "A U can give moments to a compound with one d electron that really has none, as it does the metal SrVO₃, and VO₂, whose ions really pair."], "caution": "Some of these results are doubtful; see the notes after them.", "values": {"sites": {"Sr": {"Vzz_1e21_V_per_m2": 10.3, "asymmetry": 0.25, "isotope": "87Sr", "quadrupole_coupling_size_MHz": 75.9, "highest_NQR_line_MHz": 12.6}, "V1": {"Vzz_1e21_V_per_m2": -3.4, "asymmetry": 0.5, "isotope": "51V", "quadrupole_coupling_size_MHz": 4.28, "highest_NQR_line_MHz": 0.893}, "V2": {"Vzz_1e21_V_per_m2": 1.62, "asymmetry": 0.82, "isotope": "51V", "quadrupole_coupling_size_MHz": 2.04, "highest_NQR_line_MHz": 0.406}, "As1": {"Vzz_1e21_V_per_m2": -3.73, "asymmetry": 0.1, "Vzz_axis": "towards a neighbouring O", "isotope": "75As", "quadrupole_coupling_size_MHz": 28.0, "highest_NQR_line_MHz": 14.0}, "As2": {"Vzz_1e21_V_per_m2": -2.87, "asymmetry": 0.91, "Vzz_axis": "at 15° to its shortest bond (to O)", "isotope": "75As", "quadrupole_coupling_size_MHz": 21.6, "highest_NQR_line_MHz": 12.2}, "O1": {"Vzz_1e21_V_per_m2": 12.8, "asymmetry": 0.34, "isotope": "17O", "quadrupole_coupling_size_MHz": 7.93, "highest_NQR_line_MHz": 2.33}, "O2": {"Vzz_1e21_V_per_m2": 13.3, "asymmetry": 0.23, "isotope": "17O", "quadrupole_coupling_size_MHz": 8.25, "highest_NQR_line_MHz": 2.45}, "O3": {"Vzz_1e21_V_per_m2": 1.03, "asymmetry": 0.66, "isotope": "17O", "quadrupole_coupling_size_MHz": 0.64, "highest_NQR_line_MHz": 0.179}, "O4": {"Vzz_1e21_V_per_m2": 12.5, "asymmetry": 0.46, "isotope": "17O", "quadrupole_coupling_size_MHz": 7.73, "highest_NQR_line_MHz": 2.23}, "O5": {"Vzz_1e21_V_per_m2": 12.6, "asymmetry": 0.41, "isotope": "17O", "quadrupole_coupling_size_MHz": 7.8, "highest_NQR_line_MHz": 2.27}, "O6": {"Vzz_1e21_V_per_m2": 13.1, "asymmetry": 0.43, "isotope": "17O", "quadrupole_coupling_size_MHz": 8.11, "highest_NQR_line_MHz": 2.35}, "O7": {"Vzz_1e21_V_per_m2": 12.4, "asymmetry": 0.4, "isotope": "17O", "quadrupole_coupling_size_MHz": 7.65, "highest_NQR_line_MHz": 2.23}, "O8": {"Vzz_1e21_V_per_m2": 13.2, "asymmetry": 0.28, "isotope": "17O", "quadrupole_coupling_size_MHz": 8.14, "highest_NQR_line_MHz": 2.41}, "O9": {"Vzz_1e21_V_per_m2": 13.2, "asymmetry": 0.13, "isotope": "17O", "quadrupole_coupling_size_MHz": 8.16, "highest_NQR_line_MHz": 2.44}, "O10": {"Vzz_1e21_V_per_m2": -1.26, "asymmetry": 0.53, "isotope": "17O", "quadrupole_coupling_size_MHz": 0.783, "highest_NQR_line_MHz": 0.224}}}, "structure": {"cell": {"a": 4.909, "b": 12.552, "c": 12.735}, "sites": [["Sr", "4a", 0.2424, 0.0056, 0.2674], ["V", "4a", 0.004, 0.8473, 0.0066], ["V", "4a", 0.2241, 0.2427, 0.0971], ["As", "4a", 0.0447, 0.4675, 0.9983], ["As", "4a", 0.2371, 0.2619, 0.7193], ["O", "4a", 0.0197, 0.1868, 0.223], ["O", "4a", 0.0216, 0.2018, 0.8029], ["O", "4a", 0.0186, 0.7132, 0.4892], ["O", "4a", 0.095, 0.3943, 0.1096], ["O", "4a", 0.0912, 0.8988, 0.6042], ["O", "4a", 0.1032, 0.3653, 0.6506], ["O", "4a", 0.1712, 0.8463, 0.1465], ["O", "4a", 0.1701, 0.4802, 0.4475], ["O", "4a", 0.1777, 0.0583, 0.4554], ["O", "4a", 0.2405, 0.7311, 0.968]], "relaxed_in": "r²SCAN+U (U = 1 eV on V)", "starting_structure": "a calculated one from the Materials Project"}, "ground_state": {"method": "r²SCAN+U", "program": "dft", "energy_above_hull_meV_per_atom": 0, "magnetic_order": "antiferromagnetic", "kind_of_order_is_decided_in_this_method": false}, "notes_on_the_results": {"notes": ["By Löwdin's projections, As1's p orbital along the axis of Vzz holds 0.66 electrons, and the two across it 0.66 each on average; As2's p orbital along the axis of Vzz holds 0.65 electrons, and the two across it 0.66 each on average. These counts move charge from anions to cations, so they compare only between sites with like neighbours, and to about 0.03 electron. In our tests an imbalance of under 0.2 electron followed the gradient poorly.", "Where the asymmetry is near 1, Vzz's sign and axis say little.", "The remaining notes are on the crystal's structure and ground state.", "The magnetic order is undecided, since the lowest states are too close to rank with confidence.", "The gap depends on the order: in r²SCAN+U and on the same k-points, another state, with a net moment of 2.0 μB per formula unit, has a gap that is 0.07 eV narrower.", "The electrons with a U may settle in several states, and this is the lowest that a search found in this cell."]}, "run_times": {"this_property": ["r²SCAN+U single point with electric field gradients (60 atoms, 72 k-points, spin-polarised): 9.7 min on 16 vCPUs (AMD EPYC).", "r²SCAN+U single point (60 atoms, 72 k-points, spin-polarised): 6.4 min on 16 vCPUs (AMD EPYC).", "Together these used 4.3 vCPU-hours."]}}